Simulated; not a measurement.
{"formula": "CeYbAl2O6", "space_group": "Imm2", "property": "electric field gradients and quadrupole couplings", "method": {"name": "r²SCAN+U (U = 1 eV on Ce)", "program": "dft", "known_error": "In our tests on 74 crystals, none a known magnet or with a U, 83 quadrupole couplings lay typically 10% from the measured ones, but small ones can be far off, and in four salts with nearly degenerate d orbitals Fe's Mössbauer splittings were mostly 1.6 to 3 times too large."}, "notes": ["The gradients are for atoms at rest. Vzz is the tensor's principal value of largest size. A coupling is the size of eQVzz/h, for the isotope's tabulated quadrupole moment Q (Stone, IAEA, INDC(NDS)-0833, 2021). A site's number counts its element's sites in the structure's order.", "Spin–orbit coupling is left out, which can move the gradients at and beside Ce and Yb. In our tests it moved some heavy elements' by next to nothing, and Bi's in Bi₂Se₃ by over half.", "The remaining notes are on the crystal's structure and ground state.", "r²SCAN binds trivalent Yb too weakly, by about 0.6 eV for each Yb atom beyond its usual error, and divalent YbCl₂ by 0.4, in our tests against measurement. It also puts Yb's filled 4f levels too high, which narrows the gap of a compound of divalent Yb or closes it.", "r²SCAN+U can choose the wrong magnetic order, or give one to a crystal that really has none."], "caution": "Some of these results are doubtful; see the notes after them.", "structure": {"cell": {"a": 5.255, "b": 7.452, "c": 5.284}, "sites": [["Ce", "2a", 0, 0, 0], ["Yb", "2b", 0, 0.5, 0.0179], ["Al", "4d", 0, 0.2506, 0.5045], ["O", "2a", 0, 0, 0.4339], ["O", "2b", 0, 0.5, 0.5864], ["O", "8e", 0.2455, 0.2911, 0.2487]], "relaxed_in": "r²SCAN+U (U = 1 eV on Ce)", "starting_structure": "a guess, made by putting other elements into another crystal's structure, and relaxing or resizing it with learned potentials"}, "values": {"sites": {"Ce": {"Vzz_1e21_V_per_m2": null}, "Yb": {"Vzz_1e21_V_per_m2": null}, "Al": {"Vzz_1e21_V_per_m2": -0.27, "asymmetry": 0.99, "isotope": "27Al", "quadrupole_coupling_size_MHz": 0.948, "highest_NQR_line_MHz": 0.251}, "O1": {"Vzz_1e21_V_per_m2": 2.16, "asymmetry": 0.78, "isotope": "17O", "quadrupole_coupling_size_MHz": 1.33, "highest_NQR_line_MHz": 0.366}, "O2": {"Vzz_1e21_V_per_m2": 2.06, "asymmetry": 0.9, "isotope": "17O", "quadrupole_coupling_size_MHz": 1.27, "highest_NQR_line_MHz": 0.342}, "O3": {"Vzz_1e21_V_per_m2": 2.06, "asymmetry": 0.45, "isotope": "17O", "quadrupole_coupling_size_MHz": 1.28, "highest_NQR_line_MHz": 0.369}}}, "ground_state": {"method": "r²SCAN+U", "program": "dft", "energy_above_hull_meV_per_atom": 17, "magnetic_order": "antiferromagnetic"}, "notes_on_the_results": {"notes": ["In 10²¹ V/m², Vzz comes out as −9.39 (asymmetry 0.64) at Ce and −9.26 (asymmetry 0.38) at Yb. That isn't given as a value, since the f shell may be partly filled, and this calculation can't be relied on for which of its orbitals are filled.", "By Löwdin's projections, Al's p orbital along the axis of Vzz holds 0.45 electrons, and the two across it 0.45 each on average. These counts move charge from anions to cations, so they compare only between sites with like neighbours, and to about 0.03 electron. In our tests an imbalance of under 0.2 electron followed the gradient poorly.", "At O1, O2 and O3, a coarser mesh of k-points may change the gradient by up to a quarter, or by 0.04 × 10²¹ V/m² where it is small.", "The gradients are those of the magnetic state, whose order, uneven filling of the orbitals or slight distortion can give a site a gradient or an asymmetry that the structure's symmetry forbids. Where it makes a site's atoms differ, the largest is given. Vzz runs from +1.81 to +2.06 at O3. An NQR line leaves out the hyperfine field of that order, which would split it.", "Where the asymmetry is near 1, Vzz's sign and axis say little.", "The remaining notes are on the crystal's structure and ground state.", "An order of the f orbitals shifts atoms by up to 0.05 Å, which is averaged out in the structure that is given.", "The electrons with a U may settle in several states, and this is the lowest that a search found in this cell.", "The crystal comes out as a metal with its U, which suits insulators: a U favours moments, and an order of charges or orbitals that would open a gap can be missed."]}, "run_times": {"this_property": ["r²SCAN+U single point with electric field gradients, with its SCF unconverged, 4 runs (20 atoms, spin-polarised): from 33 min (480 k-points) to 75 min (864 k-points) on 16 vCPUs (Intel Xeon), summing to 3.3 h.", "r²SCAN+U single point with electric field gradients, 2 runs (20 atoms, spin-polarised): 36 min (480 k-points) and 47 min (864 k-points) on 32 vCPUs (Intel Xeon).", "r²SCAN+U single point, with its SCF unconverged (20 atoms, 480 k-points, spin-polarised): 23 min on 16 vCPUs (Intel Xeon).", "r²SCAN+U single point (20 atoms, 480 k-points, spin-polarised): 33 min on 32 vCPUs (Intel Xeon).", "Together these used 121 vCPU-hours."]}}